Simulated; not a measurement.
{"formula": "CuNb3O8", "space_group": "P2_1/c", "property": "relaxed structure and ground state", "method": {"name": "r²SCANh", "program": "dft", "in_general": "The crystal is relaxed with density functional theory in a plane-wave PAW code, using r²SCANh, a hybrid of r²SCAN with a tenth of exact exchange, with spin. DFT starts from a learned potential's guess (PET-MAD or PET-OMat) where that lies near the starting structure, and from the starting structure too where the guess goes far. A few collinear magnetic orders are tried wherever a moment survives, and the relaxation keeps the starting symmetry unless such an order lowers it. All this is at 0 K, for perfectly ordered crystals, without zero-point energy, spin–orbit coupling, a Hubbard U or long-range dispersion forces. Here r²SCAN relaxes each crystal first and searches its magnetic orders. r²SCANh then relaxes it again on a coarser k-mesh, and its energy is corrected to the usual mesh by the change that r²SCAN shows between the two. That leaves an error of about 2 meV per atom in an insulator, and up to 20 in a metal. Where both functionals give a crystal no moments and a gap of over 0.15 eV, and r²SCAN shows that the coarser mesh displaces its structure, that is corrected in the same way."}, "values": {"volume_Å3_per_atom": 11.56, "density_g_per_cm3": 5.63, "formation_energy_eV_per_atom": -2.588, "band_gap_eV": 1.54, "least_direct_gap_eV": 1.62, "magnetic_order": "none"}, "structure": {"cell": {"a": 7.525, "b": 5.037, "c": 15.331, "beta": 107.26}, "sites": [["Cu", "4e", 0.2352, 0.2432, 0.0781], ["Nb", "4e", 0.0167, 0.7425, 0.1651], ["Nb", "4e", 0.25, 0.7471, 0.4241], ["Nb", "4e", 0.492, 0.2363, 0.3323], ["O", "4e", -0.0004, 0.0644, 0.0991], ["O", "4e", 0.0843, 0.5833, 0.7841], ["O", "4e", 0.1468, 0.0687, 0.4508], ["O", "4e", 0.2349, 0.605, 0.1554], ["O", "4e", 0.2797, 0.0798, 0.8451], ["O", "4e", 0.3521, 0.6067, 0.5386], ["O", "4e", 0.418, 0.0699, 0.2195], ["O", "4e", 0.4574, 0.5747, 0.8988]], "relaxed_in": "r²SCANh", "starting_structure": "a calculated one from the Materials Project", "before_relaxation": {"space_group": "P2_1/c", "cell": {"a": 7.662, "b": 5.101, "c": 15.563, "beta": 107.17}, "sites": [["Cu", "4e", 0.2339, 0.2418, 0.0778], ["Nb", "4e", 0.0171, 0.7404, 0.1649], ["Nb", "4e", 0.2486, 0.7458, 0.4241], ["Nb", "4e", 0.492, 0.2355, 0.3327], ["O", "4e", 0.0027, 0.067, 0.0993], ["O", "4e", 0.0844, 0.585, 0.784], ["O", "4e", 0.1484, 0.0722, 0.4522], ["O", "4e", 0.2338, 0.5978, 0.1534], ["O", "4e", 0.2803, 0.0804, 0.8453], ["O", "4e", 0.348, 0.5996, 0.5389], ["O", "4e", 0.4165, 0.0695, 0.2192], ["O", "4e", 0.4578, 0.5749, 0.9]]}}, "notes_on_the_results": {"notes": ["Relaxed CuNb₃O₈: space group P2_1/c, 48 atoms in the primitive cell, 11.56 Å³ per atom, 5.63 g/cm³", "Neighbours: Cu has 6 O at 2.09 to 2.42 Å [CuO₆ octahedron, uneven bonds, angles 75 to 107°]. Nb1 has 6 O (5 at 1.83 to 2.06 and 1 at 2.36 Å) [NbO₆ octahedron, uneven bonds, angles 74 to 105°]. Nb2 and Nb3 have 6 O at 1.84 to 2.30 Å [NbO₆ octahedron, uneven bonds, angles 75 to 107°]. O1 and O3 have 2 Nb at 1.89 to 2.03 Å and 1 Cu at 2.09 to 2.10 Å. O2 has 3 Nb (1 at 1.95, 1 at 2.06 and 1 at 2.30 Å). O4 and O6 have 2 Nb (1 at 1.83 to 1.84 and 1 at 2.11 to 2.13 Å) and 1 Cu at 2.14 to 2.17 Å. O5 has 3 Nb (1 at 1.91, 1 at 2.09 and 1 at 2.36 Å, the nearest two 133° apart). O7 and O8 have 2 Nb at 1.85 to 2.06 Å (133 to 137° apart) and 1 Cu at 2.36 to 2.42 Å. The shortest Nb–Nb distance is 3.24 Å and Cu–Nb 3.26 Å.", "Formation energy: −2.588 eV per atom, from fcc Cu (space group Fm-3m), bcc Nb (space group Im-3m) and O₂ molecules.", "Magnetism: no moments. No lower state with moments came from a search in r²SCAN, or from a start with high spins in r²SCANh.", "r²SCAN had relaxed the crystal to 11.56 Å³ per atom.", "Band gap (r²SCANh): 1.54 eV, indirect, from the zone-boundary point k = (0.5, 0.5, −0.5) to a point near k = (0, 0.28, 0). The least direct gap is 1.62 eV, at a point near k = (0, 0.35, 0). On this structure r²SCAN's gap is 0.88 eV, and its least direct gap is 0.96 eV. Here k is in the reciprocal axes of the conventional cell."]}, "run_times": {"this_calculation": ["The learned potential PET-MAD, first guess at the structure, which DFT may not use (48 atoms): 20 s on 4 vCPUs (Intel Xeon).", "r²SCAN single point, 5 runs (48 atoms): from 10 s (24 k-points, light settings) to 26 s (64 k-points) on 16 vCPUs, summing to 1.8 min.", "r²SCAN single point (48 atoms, 18 k-points): 36 s on 4 vCPUs (Intel Xeon).", "r²SCAN relaxation (48 atoms, 36 k-points, 7 steps): 29 s on 16 vCPUs (AMD EPYC).", "r²SCANh single point, 3 runs (48 atoms): from 33 s (18 k-points) to 1.7 min (32 k-points) on 32 vCPUs, summing to 3.2 min.", "r²SCANh single point, 2 runs (48 atoms, 18 k-points): 2.8 min and 12 min (spin-polarised) on 32 vCPUs (AMD EPYC).", "PBEsol+U single point (48 atoms, 6 k-points, spin-polarised): 45 s on 4 vCPUs (Intel Xeon).", "r²SCANh relaxation (48 atoms, 18 k-points, 8 steps): 3.2 min on 32 vCPUs (Intel Xeon).", "r²SCAN single point with band energies, 2 runs (48 atoms, 48 k-points): 63 s (bands at 102 k-points) and 76 s (bands at 33 k-points) on 16 vCPUs.", "r²SCANh single point with band energies (48 atoms, 32 k-points, bands at 2 k-points): 2.6 min on 32 vCPUs (Intel Xeon).", "Together these used 14 vCPU-hours."]}}